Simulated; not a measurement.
{"formula": "NbNi3Pt4", "space_group": "I4/mmm", "property": "magnetocrystalline anisotropy and orbital moments", "method": {"name": "r²SCAN with spin–orbit coupling, in the projected form, by second variation, summed by tetrahedra", "program": "dft", "known_error": "On 20 ferromagnetic metals in our tests, given their measured structures and orders, it had the measured easy direction for 16 and the anisotropy constant within a factor of two for 10, but another order can reverse its sign. r²SCAN has no unique form for spins that can tilt. On 60 random magnets with small cells, in the DFT code but with smearing, older PAW data and coarser k-meshes, the spin–orbit part in its multicollinear form, which we trust less, differed from the projected form's by a median of 21%, and had the other sign for 6. In the projected form, second variation came within 10% of self-consistent runs for 56 of the 58 of those that had both."}, "notes": ["With so heavy an element, second variation can be a third off a self-consistent result.", "The anisotropy is for 0 K, and includes the dipolar energy. We haven't tested the orbital moments against measurements.", "The remaining notes are on the crystal's structure and ground state.", "r²SCAN can give a metal moments that are too large, or that the real one lacks, and can choose the wrong order."], "caution": "The crystal's structure or ground state is in some doubt; see the notes after the results.", "structure": {"cell": {"a": 3.864, "c": 14.843}, "sites": [["Nb", "2a", 0, 0, 0], ["Ni", "2b", 0, 0, 0.5], ["Ni", "4e", 0, 0, 0.2533], ["Pt", "8g", 0, 0.5, 0.1272]], "relaxed_in": "r²SCAN", "starting_structure": "a calculated one from the Alexandria database"}, "values": {"anisotropy_constant_MJ_per_m3": 0.73, "anisotropy_energy_meV_per_magnetic_atom": 0.25, "easy_axis": "[1 −1 0]", "hard_axis": "[110]", "direction_is_clear_of_the_k_point_error": true, "orbital_moments_μB": {"spins along [1 −1 0]": {"Nb": 0.001, "Ni1": 0.009, "Ni2": 0.054}, "spins along c": {"Nb": 0.003, "Ni1": 0.002, "Ni2": 0.057}}}, "ground_state": {"method": "r²SCAN", "program": "dft", "energy_above_hull_meV_per_atom": 41, "magnetic_order": "antiferromagnetic", "kind_of_order_is_decided_in_this_method": false}, "notes_on_the_results": {"notes": ["In the calculated order, spins are opposed in half of the Ni2–Ni2 pairs at 2.73 Å and in all at 3.86 Å. An element's sites are numbered as they come in the structure. The real crystal's pattern can be another.", "Spin–orbit coupling is added to the collinear state by second variation. In r²SCAN the spin moments within atomic spheres are Nb ±0.03, Ni1 ±0.33, Ni2 ±0.86 μB. The magnetic atoms are taken to be those of Ni2.", "The easiest direction is [1 −1 0]. Spins along c cost 0.251 meV per magnetic atom more, and along [110], the hardest, 0.273. The barrier between the first two is K = 0.73 MJ/m³, to within about 0.07 from the k-points and how they are summed. The order has less symmetry than the crystal, and this is for the domain whose spins are reversed by the shortest step along [1 −1 1] and kept by that along [111].", "In meV per magnetic atom, the energy along c less that along [1 −1 0] is made of +0.307 from spin–orbit coupling in second variation with smearing, −0.050 from removing the smearing and −0.006 from the dipolar fields between the atoms (without a sample's shape). Half the change in each element's spin–orbit energy is Nb +0.007, Ni −0.064, Pt +0.183. That splits what two elements cause together equally between them, and would add up to the first part if second order were exact. Here the shares add up to +0.125, which is far from it, so they are at best a rough guide to which element causes the anisotropy.", "Orbital moments are means over a site's atoms, projected on orthogonalised (Löwdin) atomic orbitals, in second variation, and positive where parallel to the atom's spin.", "The dipolar part is summed over the spin density of the run without spin–orbit coupling. It leaves out each atom's field on itself, taking an atom to be all the points that lie nearest to it.", "In its projected form, r²SCAN sees the spin density only along the direction that is being tested, so a tilt of the spins away from that direction has no exchange field.", "By the DFT code's own check, second variation's spin–orbit part may be off even in sign, through terms of higher order in the coupling or too coarse a k-mesh.", "The finest k-mesh has 2,400 points. The directions' energies are summed on it by tetrahedra, which have no smearing but converge more slowly with the k-mesh. The density, the spin and orbital moments and the elements' shares have a Gaussian smearing of 0.1 eV. The PAW data and the cutoff, of 627 eV, are the defaults of the DFT code.", "The remaining notes are on the crystal's structure and ground state.", "The magnetic order is undecided, since the lowest states are too close to rank with confidence.", "In its magnetic order, a distortion strains the crystal by up to 0.3%, which is averaged out in the structure that is given."]}, "run_times": {"this_property": ["r²SCAN single point (16 atoms, 300 k-points, spin-polarised): 74 s on 8 vCPUs (Intel Xeon).", "NumPy and SciPy, dipolar sum over the spin density: 10 s on 8 vCPUs (Intel Xeon).", "r²SCAN single point with force-theorem magnetic anisotropy, continued from the converged state (16 atoms, 300 k-points, 2,400-point k-mesh for the non-self-consistent bands, spin-polarised): 12 min on 8 vCPUs (Intel Xeon).", "Together these used 1.8 vCPU-hours."]}}